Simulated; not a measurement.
{"formula": "Sc3NiC4", "space_group": "Immm", "property": "pair of antisites", "of": {"defect": "Ni and Sc on each other's sites", "charge": 0}, "method": {"name": "r²SCAN supercell, relaxed in a fixed cell", "program": "dft", "known_error": "It wasn't checked against measurement; in our tests larger cells changed it by up to 0.52 eV, and may change it by more where the two atoms aren't neighbours or leave their sites."}, "notes": ["Two nearby atoms of unlike elements, from among Ni and Sc, were exchanged in a supercell of 72 atoms that repeats every 10.2 Å, and all atoms were relaxed in the fixed cell.", "An element's sites are numbered in the order in which the structure lists them."], "structure": {"cell": {"a": 3.446, "b": 4.353, "c": 11.843}, "sites": [["Sc", "2a", 0, 0, 0], ["Sc", "4j", 0.5, 0, 0.3126], ["Ni", "2c", 0.5, 0.5, 0], ["C", "8l", 0, 0.3329, 0.3759]], "relaxed_in": "r²SCAN", "starting_structure": "a calculated one from the Materials Project"}, "values": {"energy_to_exchange_two_nearby_atoms_eV": 3.63}, "ground_state": {"method": "r²SCAN", "program": "dft", "energy_above_hull_meV_per_atom": 0, "magnetic_order": "none"}, "notes_on_the_results": {"notes": ["The cheapest pair is Ni–Sc2 (2.81 Å), whose exchange takes 3.63 eV.", "The mean distance to the atoms that were nearest to each site goes from 2.06 to 2.23 Å with Sc on Ni's site (4 C) and from 2.36 to 2.44 Å with Ni on Sc2's site (6 C, which end at 2.09 to 3.11 Å). Those atoms are each site's nearest before the swap, and needn't be so afterwards. The distances that shorten by 0.4 Å or more, to under 3.6 Å, are 2 Ni–Sc from 3.15 to 2.74 Å and 1 Ni–Sc from 3.45 to 2.96 Å.", "A learned potential (PET-OMat) gave DFT its first guesses, and found no other low minimum by pushing the atoms around this pair, leaving aside any in which it goes back. Also relaxed: Ni–Sc1 (2.78 Å), 0.74 eV higher. That comparison is only on the relaxation's coarser k-points."]}, "run_times": {"this_property": ["The learned potential PET-OMat, relaxations of a supercell with an antisite pair (72 atoms, 2 defect positions): 40 s on 16 vCPUs (Intel Xeon).", "r²SCAN relaxation in a fixed cell, 3 runs (72 atoms, 3×3×3 k-mesh): from 39 s (5 steps) to 50 s (6 steps) on 16 vCPUs (AMD EPYC), summing to 2.3 min.", "r²SCAN single point, 6 runs: from 24 s (8 atoms, 1,728 k-points) to 2.9 min (72 atoms, 192 k-points) on 16 vCPUs (AMD EPYC), summing to 8.8 min.", "r²SCAN single point (8 atoms, 243 k-points): 7 s on 4 vCPUs (AMD EPYC).", "Together these used 3.1 vCPU-hours.", "Its runs, timed or not, include those on the perfect crystal."]}}